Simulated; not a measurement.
{"formula": "Li2PdBr6", "space_group": "P-31m", "property": "spin–orbit splittings at the band edges", "method": {"name": "r²SCAN with spin–orbit coupling", "program": "dft", "known_error": "In our tests on 11 semiconductors with no atom heavier than tellurium, r²SCAN's split-off energies were typically 5% under the measured ones (in Carrier and Wei, arXiv:cond-mat/0403409), while its gaps are usually too narrow, and its spin splittings have had only one test against measurement (Sakano et al., arXiv:1205.3005)."}, "notes": ["The bands, and so the gap, were made self-consistent with spin–orbit coupling, with no atom moved.", "The crystal has an inversion, which with time reversal keeps every level twofold, so no band's spins are split.", "The remaining notes are on the crystal's structure and ground state.", "In our tests on compounds of Rh, Ir, Pd, Pt or Au with oxygen or a halogen, the gap in r²SCAN+rVV10 was typically 30 to 50% narrower than HSE06's, which may itself be too wide."], "structure": {"cell": {"a": 6.479, "c": 6.248}, "sites": [["Li", "2c", "1/3", "2/3", 0], ["Pd", "1a", 0, 0, 0], ["Br", "6k", 0.3119, 0, 0.2327]], "relaxed_in": "r²SCAN+rVV10", "starting_structure": "a calculated one, made by putting other elements into a structure from the Materials Project or the Crystallography Open Database and relaxing it with the learned potential PET-OMat"}, "values": {"r²SCAN_gap_without_the_coupling_eV": 1.29, "r²SCAN_gap_with_the_coupling_eV": 1.19, "valence_top_at": "Γ", "conduction_bottom_at": "L", "valence_spin_splitting_meV": 0, "valence_spin_splitting_coefficient_α_eV_Å": 0, "conduction_spin_splitting_meV": 0, "conduction_spin_splitting_coefficient_α_eV_Å": 0}, "ground_state": {"method": "r²SCAN+rVV10", "program": "dft", "energy_above_hull_meV_per_atom": 0, "magnetic_order": "none"}, "notes_on_the_results": {"notes": ["Without the coupling, neither edge is a threefold level that lies clear of the other bands, so no split-off energy is given."]}, "run_times": {"this_property": ["r²SCAN single point, 2 runs (9 atoms): 5 s (4×4×4 k-mesh) and 9 s (192 k-points) on 4 vCPUs (AMD EPYC).", "r²SCAN single point with band energies, 2 runs (9 atoms, 4×4×4 k-mesh): 11 s (bands at 62 k-points) and 11 s (bands at 60 k-points) on 4 vCPUs (AMD EPYC).", "r²SCAN+SOC single point with band energies (9 atoms, 4×4×4 k-mesh, with a search for the band edges over many further k-points): 8 s on 16 vCPUs (AMD EPYC).", "Together these used 4.5 vCPU-minutes."]}}